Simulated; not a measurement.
{"series": "Ions by the loss of I from WOₙI, in the gas", "what_changes": "the number of O ligands, n", "about": "These values are gathered from the members' own records, and the series may have further members that aren't given here. A pair of members is compared in the methods that have both. The methods disagree on it if two put it in opposite orders, each by more than any stated margin, and it's otherwise too close to tell if one is within that margin. Signs are counted likewise. A percentage is null where the mean size is within the margin. Agreement between methods doesn't show that they're right.", "quantities": [{"quantity": "the threshold at 0 K of dissociative attachment, with the electron on what is lost, in eV", "methods_and_checks": ["A threshold is the least energy that an electron has to bring for the parts at rest, with no barrier or resonance calculated, and a negative one means that the step gives out energy. Single points in PySCF, in a triple-zeta basis with diffuse functions (quadruple zeta for CCSD(T)), on ωB97X-D3(BJ) structures, with a shared spin–orbit shift and, unless the value is vertical, zero-point energy. A member may never have been made. Each ion has the lowest form that any start reached. Other isomers weren't searched for, and may lie lower. Thresholds of attachment aren't checked against measurements."], "members": [{"member": "e⁻ + WI → W + I⁻", "note": "The quintet of W lies too close to its septet to be sure of its spin.", "ωB97M-V": -0.06, "PBE0-D3(BJ)": -0.06, "r²SCAN-D4": -0.1, "B2GP-PLYP-D3(BJ)": 0.2, "CCSD(T)": -0.12}, {"member": "e⁻ + WOI → WO + I⁻", "note": "The methods disagree on the spin of WO: the singlet is lower in r²SCAN-D4, by up to 0.03 eV. The relaxed WO is taken as the triplet in every method.", "ωB97M-V": 0.01, "PBE0-D3(BJ)": 0.39, "r²SCAN-D4": 0.57, "B2GP-PLYP-D3(BJ)": 0.27, "CCSD(T)": 0.02}, {"member": "e⁻ + WO2I → WO2 + I⁻", "note": "In ωB97M-V, WO2 is a mixture of spins (⟨S²⟩ is 0.44, against 0.00 for a pure singlet), and no energy is corrected for that.", "ωB97M-V": 0.41, "PBE0-D3(BJ)": 0.56, "r²SCAN-D4": 0.56, "B2GP-PLYP-D3(BJ)": 0.71, "CCSD(T)": 0.42}], "agreement": {"margin": 0.05, "all methods": {"on_each_member's_sign": {"agree": 1, "disagree": 1, "too_close_to_tell": 1}, "on_each_pair's_order": {"agree": 2, "disagree": 0, "too_close_to_tell": 1}}, "PBE0-D3(BJ) against ωB97M-V": {"on_each_member's_sign": {"agree": 2, "disagree": 0, "too_close_to_tell": 1}, "on_each_pair's_order": {"agree": 3, "disagree": 0}, "mean_difference": 0.177, "mean_absolute_difference_as_percent_of_the_mean_size": 110.4, "mean_absolute_difference_in_changes_between_members_as_percent_of_their_mean_size": 80.9}, "r²SCAN-D4 against ωB97M-V": {"on_each_member's_sign": {"agree": 2, "disagree": 0, "too_close_to_tell": 1}, "on_each_pair's_order": {"agree": 2, "disagree": 0, "too_close_to_tell": 1}, "mean_difference": 0.223, "mean_absolute_difference_as_percent_of_the_mean_size": 156.2, "mean_absolute_difference_in_changes_between_members_as_percent_of_their_mean_size": 127.7}, "B2GP-PLYP-D3(BJ) against ωB97M-V": {"on_each_member's_sign": {"agree": 1, "disagree": 1, "too_close_to_tell": 1}, "on_each_pair's_order": {"agree": 3, "disagree": 0}, "mean_difference": 0.273, "mean_absolute_difference_as_percent_of_the_mean_size": 170.8, "mean_absolute_difference_in_changes_between_members_as_percent_of_their_mean_size": 8.5}, "CCSD(T) against ωB97M-V": {"on_each_member's_sign": {"agree": 2, "disagree": 0, "too_close_to_tell": 1}, "on_each_pair's_order": {"agree": 3, "disagree": 0}, "mean_difference": -0.0133, "mean_absolute_difference_as_percent_of_the_mean_size": 16.7, "mean_absolute_difference_in_changes_between_members_as_percent_of_their_mean_size": 14.9}}}, {"quantity": "the threshold at 0 K of dissociative ionisation, in eV", "methods_and_checks": ["A threshold is the least energy that an electron has to bring for the parts at rest, with no barrier or resonance calculated, and a negative one means that the step gives out energy. Single points in PySCF, in a triple-zeta basis with diffuse functions (quadruple zeta for CCSD(T)), on ωB97X-D3(BJ) structures, with a shared spin–orbit shift and, unless the value is vertical, zero-point energy. A member may never have been made. Each ion has the lowest form that any start reached. Other isomers weren't searched for, and may lie lower. The check that follows covers only the members that are marked as within it. On 16 measured thresholds of dissociative ionisation (of halomethanes, three hydrides and three carbonyls), ωB97M-V is off by a mean of 0.25 eV (2.1%), which passes the limit of 3% that was set beforehand, as do its trends."], "members": [{"member": "e⁻ + WI → W⁺ + I + 2 e⁻", "note": "The spin–orbit shift, which is only rough for a transition metal's ions, is 0.52 eV for this value.", "ωB97M-V": 10.44, "PBE0-D3(BJ)": 10.72, "r²SCAN-D4": 10.83, "B2GP-PLYP-D3(BJ)": 10.63, "CCSD(T)": 10.46}, {"member": "e⁻ + WOI → WO⁺ + I + 2 e⁻", "ωB97M-V": 11.0, "PBE0-D3(BJ)": 11.1, "r²SCAN-D4": 11.15, "B2GP-PLYP-D3(BJ)": 11.06, "CCSD(T)": 10.92}, {"member": "e⁻ + WO2I → WO2⁺ + I + 2 e⁻", "ωB97M-V": 12.17, "PBE0-D3(BJ)": 12.24, "r²SCAN-D4": 12.26, "B2GP-PLYP-D3(BJ)": 12.21, "CCSD(T)": 12.04}], "agreement": {"margin": 0.05, "all methods": {"on_each_member's_sign": {"agree": 3, "disagree": 0}, "on_each_pair's_order": {"agree": 3, "disagree": 0}}, "PBE0-D3(BJ) against ωB97M-V": {"on_each_member's_sign": {"agree": 3, "disagree": 0}, "on_each_pair's_order": {"agree": 3, "disagree": 0}, "mean_difference": 0.15, "mean_absolute_difference_as_percent_of_the_mean_size": 1.3, "mean_absolute_difference_in_changes_between_members_as_percent_of_their_mean_size": 12.1}, "r²SCAN-D4 against ωB97M-V": {"on_each_member's_sign": {"agree": 3, "disagree": 0}, "on_each_pair's_order": {"agree": 3, "disagree": 0}, "mean_difference": 0.21, "mean_absolute_difference_as_percent_of_the_mean_size": 1.9, "mean_absolute_difference_in_changes_between_members_as_percent_of_their_mean_size": 17.3}, "B2GP-PLYP-D3(BJ) against ωB97M-V": {"on_each_member's_sign": {"agree": 3, "disagree": 0}, "on_each_pair's_order": {"agree": 3, "disagree": 0}, "mean_difference": 0.0967, "mean_absolute_difference_as_percent_of_the_mean_size": 0.9, "mean_absolute_difference_in_changes_between_members_as_percent_of_their_mean_size": 8.7}, "CCSD(T) against ωB97M-V": {"on_each_member's_sign": {"agree": 3, "disagree": 0}, "on_each_pair's_order": {"agree": 3, "disagree": 0}, "mean_difference": -0.0633, "mean_absolute_difference_as_percent_of_the_mean_size": 0.7, "mean_absolute_difference_in_changes_between_members_as_percent_of_their_mean_size": 8.7}}}, {"quantity": "the threshold at 0 K of dissociative attachment, with the electron on what remains, in eV", "methods_and_checks": ["A threshold is the least energy that an electron has to bring for the parts at rest, with no barrier or resonance calculated, and a negative one means that the step gives out energy. Single points in PySCF, in a triple-zeta basis with diffuse functions (quadruple zeta for CCSD(T)), on ωB97X-D3(BJ) structures, with a shared spin–orbit shift and, unless the value is vertical, zero-point energy. A member may never have been made. Each ion has the lowest form that any start reached. Other isomers weren't searched for, and may lie lower. Thresholds of attachment aren't checked against measurements."], "members": [{"member": "e⁻ + WI → W⁻ + I", "note": "The spin–orbit shift, which is only rough for a transition metal's ions, is 0.24 eV for this value.", "ωB97M-V": 1.81, "PBE0-D3(BJ)": 2.14, "r²SCAN-D4": 2.21, "B2GP-PLYP-D3(BJ)": 2.1, "CCSD(T)": 1.72}, {"member": "e⁻ + WOI → WO⁻ + I", "note": "The spin–orbit shift, which is only rough for a transition metal's ions, is 0.40 eV for this value.", "ωB97M-V": 1.95, "PBE0-D3(BJ)": 2.31, "r²SCAN-D4": 2.41, "B2GP-PLYP-D3(BJ)": 2.34, "CCSD(T)": 2.02}, {"member": "e⁻ + WO2I → WO2⁻ + I", "note": "The spin–orbit shift, which is only rough for a transition metal's ions, is 0.48 eV for this value. In the reference determinant of CCSD(T), WO2⁻ is a mixture of spins (⟨S²⟩ is 1.09, against 0.75 for a pure doublet), which makes CCSD(T) and B2GP-PLYP-D3(BJ) less sure.", "ωB97M-V": 1.16, "PBE0-D3(BJ)": 1.44, "r²SCAN-D4": 1.47, "B2GP-PLYP-D3(BJ)": 1.66, "CCSD(T)": 1.29}], "agreement": {"margin": 0.05, "all methods": {"on_each_member's_sign": {"agree": 3, "disagree": 0}, "on_each_pair's_order": {"agree": 3, "disagree": 0}}, "PBE0-D3(BJ) against ωB97M-V": {"on_each_member's_sign": {"agree": 3, "disagree": 0}, "on_each_pair's_order": {"agree": 3, "disagree": 0}, "mean_difference": 0.323, "mean_absolute_difference_as_percent_of_the_mean_size": 19.7, "mean_absolute_difference_in_changes_between_members_as_percent_of_their_mean_size": 10.1}, "r²SCAN-D4 against ωB97M-V": {"on_each_member's_sign": {"agree": 3, "disagree": 0}, "on_each_pair's_order": {"agree": 3, "disagree": 0}, "mean_difference": 0.39, "mean_absolute_difference_as_percent_of_the_mean_size": 23.8, "mean_absolute_difference_in_changes_between_members_as_percent_of_their_mean_size": 19.0}, "B2GP-PLYP-D3(BJ) against ωB97M-V": {"on_each_member's_sign": {"agree": 3, "disagree": 0}, "on_each_pair's_order": {"agree": 3, "disagree": 0}, "mean_difference": 0.393, "mean_absolute_difference_as_percent_of_the_mean_size": 24.0, "mean_absolute_difference_in_changes_between_members_as_percent_of_their_mean_size": 26.6}, "CCSD(T) against ωB97M-V": {"on_each_member's_sign": {"agree": 3, "disagree": 0}, "on_each_pair's_order": {"agree": 3, "disagree": 0}, "mean_difference": 0.0367, "mean_absolute_difference_as_percent_of_the_mean_size": 5.9, "mean_absolute_difference_in_changes_between_members_as_percent_of_their_mean_size": 27.8}}}]}